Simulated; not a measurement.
{"series": "added HCl, on bare Si₀.₅Ge₀.₅(100), with buckled dimers (p(2×2))", "what_changes": "the coverage", "about": "These values are gathered from the members' own records, and the series may have further members that aren't given here. A pair of members is compared in the methods that have both. The methods disagree on it if two put it in opposite orders, each by more than any stated margin, and it's otherwise too close to tell if one is within that margin. Signs are counted likewise. A percentage is null where the mean size is within the margin. Agreement between methods doesn't show that they're right.", "quantities": [{"quantity": "the mean energy of HCl(g) → HCl(surface, split or whole), in eV", "methods_and_checks": ["r²SCAN+rVV10, on the lowest structures that a search on learned potentials and DFT's relaxations found. A mean or a change counts from the starting surface. RPBE, rev-vdW-DF2 and HSE06 are single points on the r²SCAN+rVV10 structures and lattice, and of those only rev-vdW-DF2 has dispersion. The cell keeps the untreated lattice, so a modified layer can be strained. Energies have no zero-point, thermal or spin–orbit terms, and none is a barrier. Against measurements, r²SCAN+rVV10 overbound atoms on metals by a mean 12% of their bonds (28% for halogens), where RPBE erred by 5%, and its shifts of levels were off by 38%. Both missed our marks. No binding energy was checked on a semiconductor."], "members": [{"member": "0.8 per nm², or 1/8 for each (1×1) cell of the unreconstructed face", "note": "The added atoms lie on the surface, and break none of its back bonds. Still whole: 0 of the 1 HCl.", "r²SCAN+rVV10": -2.45, "RPBE": -1.76, "rev-vdW-DF2": -2.09, "HSE06": -2.26}, {"member": "1.6 per nm², or 1/4 for each (1×1) cell of the unreconstructed face", "note": "The added atoms lie on the surface, and break none of its back bonds. Still whole: 0 of the 2 HCl.", "r²SCAN+rVV10": -2.47, "RPBE": -1.81, "rev-vdW-DF2": -2.14, "HSE06": -2.27}, {"member": "3.3 per nm², or 1/2 for each (1×1) cell of the unreconstructed face", "note": "The added atoms lie on the surface, and break none of its back bonds. Still whole: 0 of the 4 HCl.", "r²SCAN+rVV10": -2.56, "RPBE": -1.86, "rev-vdW-DF2": -2.19, "HSE06": -2.36}, {"member": "4.9 per nm², or 3/4 for each (1×1) cell of the unreconstructed face", "note": "Back bonds broken in the cell: 5. Added atoms that lie beneath a neighbour: 0. Atoms other than H, N, O, S and halogens that lie over 1.2 Å from the starting places that they best match: 1 Ge (up to 4.1 Å) and 1 Si (up to 3.0 Å; 1 lifted by over 1.5 Å, and at most 2.7). Still whole: 0 of the 6 HCl. New bonds among the surface's own atoms: 2 Ge–Ge and 1 Ge–Si.", "r²SCAN+rVV10": -2.04, "RPBE": -1.38, "rev-vdW-DF2": -1.75, "HSE06": -1.81}, {"member": "6.5 per nm², or 1 for each (1×1) cell of the unreconstructed face", "note": "Back bonds broken in the cell: 7. Added atoms that lie beneath a neighbour: 0. Atoms other than H, N, O, S and halogens that lie over 1.2 Å from the starting places that they best match: 1 Ge (up to 4.1 Å) and 2 Si (up to 5.9 Å; 2 lifted by over 1.5 Å, and at most 3.5). Still whole: 0 of the 8 HCl. New bonds among the surface's own atoms: 2 Ge–Ge and 1 Ge–Si.", "r²SCAN+rVV10": -1.77, "RPBE": -1.17, "rev-vdW-DF2": -1.54, "HSE06": -1.55}], "agreement": {"margin": 0.03, "all methods": {"on_each_member's_sign": {"agree": 5, "disagree": 0}, "on_each_pair's_order": {"agree": 9, "disagree": 0, "too_close_to_tell": 1}}, "RPBE against r²SCAN+rVV10": {"on_each_member's_sign": {"agree": 5, "disagree": 0}, "on_each_pair's_order": {"agree": 9, "disagree": 0, "too_close_to_tell": 1}, "mean_difference": 0.662, "mean_absolute_difference_as_percent_of_the_mean_size": 29.3, "mean_absolute_difference_in_changes_between_members_as_percent_of_their_mean_size": 11.4}, "rev-vdW-DF2 against r²SCAN+rVV10": {"on_each_member's_sign": {"agree": 5, "disagree": 0}, "on_each_pair's_order": {"agree": 9, "disagree": 0, "too_close_to_tell": 1}, "mean_difference": 0.316, "mean_absolute_difference_as_percent_of_the_mean_size": 14.0, "mean_absolute_difference_in_changes_between_members_as_percent_of_their_mean_size": 17.4}, "HSE06 against r²SCAN+rVV10": {"on_each_member's_sign": {"agree": 5, "disagree": 0}, "on_each_pair's_order": {"agree": 9, "disagree": 0, "too_close_to_tell": 1}, "mean_difference": 0.208, "mean_absolute_difference_as_percent_of_the_mean_size": 9.2, "mean_absolute_difference_in_changes_between_members_as_percent_of_their_mean_size": 5.0}}}, {"quantity": "the rise of the vacuum level over the slab's inside, in eV", "methods_and_checks": [{"for": ["0.8 per nm², or 1/8 for each (1×1) cell of the unreconstructed face", "1.6 per nm², or 1/4 for each (1×1) cell of the unreconstructed face", "3.3 per nm², or 1/2 for each (1×1) cell of the unreconstructed face"], "about": "r²SCAN+rVV10, on the lowest structures that a search on learned potentials and DFT's relaxations found. A mean or a change counts from the starting surface. RPBE, rev-vdW-DF2 and HSE06 are single points on the r²SCAN+rVV10 structures and lattice, and of those only rev-vdW-DF2 has dispersion. The cell keeps the untreated lattice, so a modified layer can be strained. Energies have no zero-point, thermal or spin–orbit terms, and none is a barrier. Against measurements, r²SCAN+rVV10 overbound atoms on metals by a mean 12% of their bonds (28% for halogens), where RPBE erred by 5%, and its shifts of levels were off by 38%. Both missed our marks. No binding energy was checked on a semiconductor."}, {"for": ["4.9 per nm², or 3/4 for each (1×1) cell of the unreconstructed face", "6.5 per nm², or 1 for each (1×1) cell of the unreconstructed face"], "about": "r²SCAN+rVV10, on the lowest structures that a search on learned potentials and DFT's relaxations found. A mean or a change counts from the starting surface. RPBE, rev-vdW-DF2 and HSE06 are single points on the r²SCAN+rVV10 structures and lattice, and of those only rev-vdW-DF2 has dispersion. The cell keeps the untreated lattice, so a modified layer can be strained. Energies have no zero-point, thermal or spin–orbit terms, and none is a barrier. Against measurements, r²SCAN+rVV10 overbound atoms on metals by a mean 12% of their bonds (28% for halogens), where RPBE erred by 5%, and its shifts of levels were off by 38%. Both missed our marks. No binding energy was checked on a semiconductor. A rebuilt layer's shift of levels depends on the structure that its search ended in, which all the methods share. In 76 such layers a second search moved it by a mean 22% (0.24 eV) in r²SCAN+rVV10, and by up to 2 eV, with a change of sign. It moved 78 plain overlayers' shifts by a mean 4%, and seven of those by 0.05 to 0.5 eV."}], "members": [{"member": "0.8 per nm², or 1/8 for each (1×1) cell of the unreconstructed face", "r²SCAN+rVV10": 0.09, "RPBE": 0.12, "rev-vdW-DF2": 0.11, "HSE06": 0.12}, {"member": "1.6 per nm², or 1/4 for each (1×1) cell of the unreconstructed face", "r²SCAN+rVV10": 0.26, "RPBE": 0.3, "rev-vdW-DF2": 0.3, "HSE06": 0.31}, {"member": "3.3 per nm², or 1/2 for each (1×1) cell of the unreconstructed face", "r²SCAN+rVV10": 0.33, "RPBE": 0.43, "rev-vdW-DF2": 0.43, "HSE06": 0.43}, {"member": "4.9 per nm², or 3/4 for each (1×1) cell of the unreconstructed face", "r²SCAN+rVV10": 0.29, "RPBE": 0.39, "rev-vdW-DF2": 0.39, "HSE06": 0.38}, {"member": "6.5 per nm², or 1 for each (1×1) cell of the unreconstructed face", "r²SCAN+rVV10": 0.31, "RPBE": 0.42, "rev-vdW-DF2": 0.42, "HSE06": 0.42}], "agreement": {"margin": 0.03, "all methods": {"on_each_member's_sign": {"agree": 5, "disagree": 0}, "on_each_pair's_order": {"agree": 7, "disagree": 0, "too_close_to_tell": 3}}, "RPBE against r²SCAN+rVV10": {"on_each_member's_sign": {"agree": 5, "disagree": 0}, "on_each_pair's_order": {"agree": 7, "disagree": 0, "too_close_to_tell": 3}, "mean_difference": 0.076, "mean_absolute_difference_as_percent_of_the_mean_size": 29.7, "mean_absolute_difference_in_changes_between_members_as_percent_of_their_mean_size": 41.5}, "rev-vdW-DF2 against r²SCAN+rVV10": {"on_each_member's_sign": {"agree": 5, "disagree": 0}, "on_each_pair's_order": {"agree": 7, "disagree": 0, "too_close_to_tell": 3}, "mean_difference": 0.074, "mean_absolute_difference_as_percent_of_the_mean_size": 28.9, "mean_absolute_difference_in_changes_between_members_as_percent_of_their_mean_size": 45.3}, "HSE06 against r²SCAN+rVV10": {"on_each_member's_sign": {"agree": 5, "disagree": 0}, "on_each_pair's_order": {"agree": 7, "disagree": 0, "too_close_to_tell": 3}, "mean_difference": 0.076, "mean_absolute_difference_as_percent_of_the_mean_size": 29.7, "mean_absolute_difference_in_changes_between_members_as_percent_of_their_mean_size": 39.6}}}, {"quantity": "the energy to take off SiCl(g), in eV", "methods_and_checks": ["r²SCAN+rVV10. Each value is one local removal from the lowest structure that a search found, with ligands from within 5 Å. What stays behind was only relaxed, so a value is an upper bound, and can jump by several eV between members with the atom that was within reach and how well its hole heals. All the methods share those structures, so their agreement doesn't make such a jump a trend in etching. None has been checked against a measurement. RPBE, rev-vdW-DF2 and HSE06 are single points on the r²SCAN+rVV10 structures and lattice, and of those only rev-vdW-DF2 has dispersion. The cell keeps the untreated lattice, so a modified layer can be strained. Energies have no zero-point, thermal or spin–orbit terms, and none is a barrier."], "members": [{"member": "0.8 per nm², or 1/8 for each (1×1) cell of the unreconstructed face", "note": "Bonds cut: 3 Ge–Si. It had 1 of its 1 ligand already. With the rest in its lowest known form it would be 5.19 eV in r²SCAN+rVV10.", "r²SCAN+rVV10": 5.66, "RPBE": 4.53, "rev-vdW-DF2": 5.01, "HSE06": 5.46}, {"member": "1.6 per nm², or 1/4 for each (1×1) cell of the unreconstructed face", "note": "Bonds cut: 1 Si–Si and 2 Ge–Si. It had 1 of its 1 ligand already.", "r²SCAN+rVV10": 5.18, "RPBE": 4.03, "rev-vdW-DF2": 4.62, "HSE06": 4.9}, {"member": "3.3 per nm², or 1/2 for each (1×1) cell of the unreconstructed face", "note": "Bonds cut: 3 Ge–Si. It had 1 of its 1 ligand already.", "r²SCAN+rVV10": 5.77, "RPBE": 4.53, "rev-vdW-DF2": 5.14, "HSE06": 5.53}], "agreement": {"margin": 0.03, "all methods": {"on_each_member's_sign": {"agree": 3, "disagree": 0}, "on_each_pair's_order": {"agree": 2, "disagree": 0, "too_close_to_tell": 1}}, "RPBE against r²SCAN+rVV10": {"on_each_member's_sign": {"agree": 3, "disagree": 0}, "on_each_pair's_order": {"agree": 2, "disagree": 0, "too_close_to_tell": 1}, "mean_difference": -1.17, "mean_absolute_difference_as_percent_of_the_mean_size": 21.2, "mean_absolute_difference_in_changes_between_members_as_percent_of_their_mean_size": 18.6}, "rev-vdW-DF2 against r²SCAN+rVV10": {"on_each_member's_sign": {"agree": 3, "disagree": 0}, "on_each_pair's_order": {"agree": 3, "disagree": 0}, "mean_difference": -0.613, "mean_absolute_difference_as_percent_of_the_mean_size": 11.1, "mean_absolute_difference_in_changes_between_members_as_percent_of_their_mean_size": 15.3}, "HSE06 against r²SCAN+rVV10": {"on_each_member's_sign": {"agree": 3, "disagree": 0}, "on_each_pair's_order": {"agree": 3, "disagree": 0}, "mean_difference": -0.24, "mean_absolute_difference_as_percent_of_the_mean_size": 4.3, "mean_absolute_difference_in_changes_between_members_as_percent_of_their_mean_size": 13.6}}}, {"quantity": "the energy to take off GeH(g), in eV", "methods_and_checks": ["r²SCAN+rVV10. Each value is one local removal from the lowest structure that a search found, with ligands from within 5 Å. What stays behind was only relaxed, so a value is an upper bound, and can jump by several eV between members with the atom that was within reach and how well its hole heals. All the methods share those structures, so their agreement doesn't make such a jump a trend in etching. None has been checked against a measurement. RPBE, rev-vdW-DF2 and HSE06 are single points on the r²SCAN+rVV10 structures and lattice, and of those only rev-vdW-DF2 has dispersion. The cell keeps the untreated lattice, so a modified layer can be strained. Energies have no zero-point, thermal or spin–orbit terms, and none is a barrier."], "members": [{"member": "0.8 per nm², or 1/8 for each (1×1) cell of the unreconstructed face", "note": "Bonds cut: 2 Ge–Ge, 2 Ge–Si and 1 Ge–H. It had none of its 1 ligand, and took 1 from other atoms.", "r²SCAN+rVV10": 5.63, "RPBE": 4.55, "rev-vdW-DF2": 5.03, "HSE06": 5.43}, {"member": "1.6 per nm², or 1/4 for each (1×1) cell of the unreconstructed face", "note": "Bonds cut: 3 Ge–Si, 1 Ge–H and 1 Si–H. It had 1 of its 1 ligand, but by the net change it left 1 of those behind, and took 1 from other atoms.", "r²SCAN+rVV10": 5.65, "RPBE": 4.76, "rev-vdW-DF2": 5.18, "HSE06": 5.62}, {"member": "3.3 per nm², or 1/2 for each (1×1) cell of the unreconstructed face", "note": "Bonds cut: 2 Ge–Ge and 1 Ge–Si. It had 1 of its 1 ligand already.", "r²SCAN+rVV10": 5.86, "RPBE": 4.71, "rev-vdW-DF2": 5.24, "HSE06": 5.72}, {"member": "4.9 per nm², or 3/4 for each (1×1) cell of the unreconstructed face", "note": "Bonds cut: 3 Ge–Ge, 1 Ge–Si and 1 Ge–H. It had none of its 1 ligand, and took 1 from other atoms.", "r²SCAN+rVV10": 4.77, "RPBE": 3.96, "rev-vdW-DF2": 4.3, "HSE06": 4.63}, {"member": "6.5 per nm², or 1 for each (1×1) cell of the unreconstructed face", "note": "Bonds cut: 1 Ge–Ge, 3 Ge–Si and 1 Si–H. It had none of its 1 ligand, and took 1 from other atoms.", "r²SCAN+rVV10": 4.3, "RPBE": 3.28, "rev-vdW-DF2": 3.99, "HSE06": 3.93}], "agreement": {"margin": 0.03, "all methods": {"on_each_member's_sign": {"agree": 5, "disagree": 0}, "on_each_pair's_order": {"agree": 8, "disagree": 1, "too_close_to_tell": 1}}, "RPBE against r²SCAN+rVV10": {"on_each_member's_sign": {"agree": 5, "disagree": 0}, "on_each_pair's_order": {"agree": 8, "disagree": 1, "too_close_to_tell": 1}, "mean_difference": -0.99, "mean_absolute_difference_as_percent_of_the_mean_size": 18.9, "mean_absolute_difference_in_changes_between_members_as_percent_of_their_mean_size": 21.8}, "rev-vdW-DF2 against r²SCAN+rVV10": {"on_each_member's_sign": {"agree": 5, "disagree": 0}, "on_each_pair's_order": {"agree": 9, "disagree": 0, "too_close_to_tell": 1}, "mean_difference": -0.494, "mean_absolute_difference_as_percent_of_the_mean_size": 9.4, "mean_absolute_difference_in_changes_between_members_as_percent_of_their_mean_size": 18.8}, "HSE06 against r²SCAN+rVV10": {"on_each_member's_sign": {"agree": 5, "disagree": 0}, "on_each_pair's_order": {"agree": 9, "disagree": 0, "too_close_to_tell": 1}, "mean_difference": -0.176, "mean_absolute_difference_as_percent_of_the_mean_size": 3.4, "mean_absolute_difference_in_changes_between_members_as_percent_of_their_mean_size": 18.5}}}, {"quantity": "the energy to take off GeCl₄(g), in eV", "methods_and_checks": ["r²SCAN+rVV10. Each value is one local removal from the lowest structure that a search found, with ligands from within 5 Å. What stays behind was only relaxed, so a value is an upper bound, and can jump by several eV between members with the atom that was within reach and how well its hole heals. All the methods share those structures, so their agreement doesn't make such a jump a trend in etching. None has been checked against a measurement. RPBE, rev-vdW-DF2 and HSE06 are single points on the r²SCAN+rVV10 structures and lattice, and of those only rev-vdW-DF2 has dispersion. The cell keeps the untreated lattice, so a modified layer can be strained. Energies have no zero-point, thermal or spin–orbit terms, and none is a barrier."], "members": [{"member": "3.3 per nm², or 1/2 for each (1×1) cell of the unreconstructed face", "note": "Bonds cut: 2 Ge–Si, 1 Ge–Ge, 1 Ge–H and 4 Si–Cl. It had none of its 4 ligands, and took 4 from other atoms. With the rest in its lowest known form it would be 6.29 eV in r²SCAN+rVV10.", "r²SCAN+rVV10": 8.05, "RPBE": 6.62, "rev-vdW-DF2": 7.5, "HSE06": 7.61}, {"member": "4.9 per nm², or 3/4 for each (1×1) cell of the unreconstructed face", "note": "Bonds cut: 4 Si–Cl, 3 Ge–Ge and 1 Ge–Si. It had none of its 4 ligands, and took 4 from other atoms.", "r²SCAN+rVV10": 4.64, "RPBE": 3.38, "rev-vdW-DF2": 4.53, "HSE06": 4.04}, {"member": "6.5 per nm², or 1 for each (1×1) cell of the unreconstructed face", "note": "Bonds cut: 1 Ge–Ge, 3 Ge–Si and 4 Si–Cl. It had none of its 4 ligands, and took 4 from other atoms.", "r²SCAN+rVV10": 4.58, "RPBE": 3.19, "rev-vdW-DF2": 4.48, "HSE06": 3.92}], "agreement": {"margin": 0.03, "all methods": {"on_each_member's_sign": {"agree": 3, "disagree": 0}, "on_each_pair's_order": {"agree": 3, "disagree": 0}}, "RPBE against r²SCAN+rVV10": {"on_each_member's_sign": {"agree": 3, "disagree": 0}, "on_each_pair's_order": {"agree": 3, "disagree": 0}, "mean_difference": -1.36, "mean_absolute_difference_as_percent_of_the_mean_size": 23.6, "mean_absolute_difference_in_changes_between_members_as_percent_of_their_mean_size": 4.9}, "rev-vdW-DF2 against r²SCAN+rVV10": {"on_each_member's_sign": {"agree": 3, "disagree": 0}, "on_each_pair's_order": {"agree": 3, "disagree": 0}, "mean_difference": -0.253, "mean_absolute_difference_as_percent_of_the_mean_size": 4.4, "mean_absolute_difference_in_changes_between_members_as_percent_of_their_mean_size": 13.0}, "HSE06 against r²SCAN+rVV10": {"on_each_member's_sign": {"agree": 3, "disagree": 0}, "on_each_pair's_order": {"agree": 3, "disagree": 0}, "mean_difference": -0.567, "mean_absolute_difference_as_percent_of_the_mean_size": 9.8, "mean_absolute_difference_in_changes_between_members_as_percent_of_their_mean_size": 6.3}}}, {"quantity": "the energy to take off SiCl₃(g), in eV", "methods_and_checks": ["r²SCAN+rVV10. Each value is one local removal from the lowest structure that a search found, with ligands from within 5 Å. What stays behind was only relaxed, so a value is an upper bound, and can jump by several eV between members with the atom that was within reach and how well its hole heals. All the methods share those structures, so their agreement doesn't make such a jump a trend in etching. None has been checked against a measurement. RPBE, rev-vdW-DF2 and HSE06 are single points on the r²SCAN+rVV10 structures and lattice, and of those only rev-vdW-DF2 has dispersion. The cell keeps the untreated lattice, so a modified layer can be strained. Energies have no zero-point, thermal or spin–orbit terms, and none is a barrier."], "members": [{"member": "4.9 per nm², or 3/4 for each (1×1) cell of the unreconstructed face", "note": "Bonds cut: 1 Ge–Si. It had 3 of its 3 ligands already.", "r²SCAN+rVV10": 2.94, "RPBE": 2.06, "rev-vdW-DF2": 2.85, "HSE06": 2.57}, {"member": "6.5 per nm², or 1 for each (1×1) cell of the unreconstructed face", "note": "Bonds cut: 1 Ge–Si. It had 3 of its 3 ligands already.", "r²SCAN+rVV10": 2.89, "RPBE": 1.88, "rev-vdW-DF2": 2.82, "HSE06": 2.45}], "agreement": {"margin": 0.03, "all methods": {"on_each_member's_sign": {"agree": 2, "disagree": 0}, "on_each_pair's_order": {"agree": 0, "disagree": 0, "too_close_to_tell": 1}}, "RPBE against r²SCAN+rVV10": {"on_each_member's_sign": {"agree": 2, "disagree": 0}, "on_each_pair's_order": {"agree": 1, "disagree": 0}, "mean_difference": -0.945, "mean_absolute_difference_as_percent_of_the_mean_size": 32.4, "mean_absolute_difference_in_changes_between_members_as_percent_of_their_mean_size": 260.0}, "rev-vdW-DF2 against r²SCAN+rVV10": {"on_each_member's_sign": {"agree": 2, "disagree": 0}, "on_each_pair's_order": {"agree": 0, "disagree": 0, "too_close_to_tell": 1}, "mean_difference": -0.08, "mean_absolute_difference_as_percent_of_the_mean_size": 2.7, "mean_absolute_difference_in_changes_between_members_as_percent_of_their_mean_size": 40.0}, "HSE06 against r²SCAN+rVV10": {"on_each_member's_sign": {"agree": 2, "disagree": 0}, "on_each_pair's_order": {"agree": 1, "disagree": 0}, "mean_difference": -0.405, "mean_absolute_difference_as_percent_of_the_mean_size": 13.9, "mean_absolute_difference_in_changes_between_members_as_percent_of_their_mean_size": 140.0}}}, {"quantity": "the energy to take off SiCl₄(g), in eV", "methods_and_checks": ["r²SCAN+rVV10. Each value is one local removal from the lowest structure that a search found, with ligands from within 5 Å. What stays behind was only relaxed, so a value is an upper bound, and can jump by several eV between members with the atom that was within reach and how well its hole heals. All the methods share those structures, so their agreement doesn't make such a jump a trend in etching. None has been checked against a measurement. RPBE, rev-vdW-DF2 and HSE06 are single points on the r²SCAN+rVV10 structures and lattice, and of those only rev-vdW-DF2 has dispersion. The cell keeps the untreated lattice, so a modified layer can be strained. Energies have no zero-point, thermal or spin–orbit terms, and none is a barrier."], "members": [{"member": "4.9 per nm², or 3/4 for each (1×1) cell of the unreconstructed face", "note": "Bonds cut: 1 Ge–Si and 1 Si–Cl. It had 3 of its 4 ligands, and took 1 from other atoms.", "r²SCAN+rVV10": 2.69, "RPBE": 1.6, "rev-vdW-DF2": 2.62, "HSE06": 2.17}, {"member": "6.5 per nm², or 1 for each (1×1) cell of the unreconstructed face", "note": "Bonds cut: 1 Si–Cl and 1 Ge–Si. It had 3 of its 4 ligands, and took 1 from other atoms.", "r²SCAN+rVV10": 2.53, "RPBE": 1.18, "rev-vdW-DF2": 2.2, "HSE06": 1.98}], "agreement": {"margin": 0.03, "all methods": {"on_each_member's_sign": {"agree": 2, "disagree": 0}, "on_each_pair's_order": {"agree": 1, "disagree": 0}}, "RPBE against r²SCAN+rVV10": {"on_each_member's_sign": {"agree": 2, "disagree": 0}, "on_each_pair's_order": {"agree": 1, "disagree": 0}, "mean_difference": -1.22, "mean_absolute_difference_as_percent_of_the_mean_size": 46.7, "mean_absolute_difference_in_changes_between_members_as_percent_of_their_mean_size": 162.5}, "rev-vdW-DF2 against r²SCAN+rVV10": {"on_each_member's_sign": {"agree": 2, "disagree": 0}, "on_each_pair's_order": {"agree": 1, "disagree": 0}, "mean_difference": -0.2, "mean_absolute_difference_as_percent_of_the_mean_size": 7.7, "mean_absolute_difference_in_changes_between_members_as_percent_of_their_mean_size": 162.5}, "HSE06 against r²SCAN+rVV10": {"on_each_member's_sign": {"agree": 2, "disagree": 0}, "on_each_pair's_order": {"agree": 1, "disagree": 0}, "mean_difference": -0.535, "mean_absolute_difference_as_percent_of_the_mean_size": 20.5, "mean_absolute_difference_in_changes_between_members_as_percent_of_their_mean_size": 18.7}}}]}